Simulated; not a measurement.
{"formula": "Kr", "space_group": "Fm-3m", "property": "spin–orbit splittings at the band edges", "method": {"name": "r²SCAN with spin–orbit coupling", "program": "dft", "known_error": "In our tests on 11 semiconductors with no atom heavier than tellurium, r²SCAN's split-off energies were typically 5% under the measured ones (in Carrier and Wei, arXiv:cond-mat/0403409), while its gaps are usually too narrow, and its spin splittings have had only one test against measurement (Sakano et al., arXiv:1205.3005)."}, "notes": ["The bands, and so the gap, were made self-consistent with spin–orbit coupling, with no atom moved.", "The crystal has an inversion, which with time reversal keeps every level twofold, so no band's spins are split.", "The remaining notes are on the crystal's structure and ground state.", "In a crystal of molecules, the gap in r²SCAN+rVV10 was typically 35 to 45% narrower than by G₀W₀ in our tests."], "structure": {"cell": {"a": 5.577}, "sites": [["Kr", "4a", 0, 0, 0]], "relaxed_in": "r²SCAN+rVV10", "starting_structure": "a measured one from the Crystallography Open Database"}, "values": {"r²SCAN_gap_without_the_coupling_eV": 8.07, "r²SCAN_gap_with_the_coupling_eV": 7.84, "valence_top_at": "Γ", "conduction_bottom_at": "Γ", "valence_split_off_energy_eV": 0.7, "valence_spin_splitting_meV": 0, "valence_spin_splitting_coefficient_α_eV_Å": 0, "conduction_spin_splitting_meV": 0, "conduction_spin_splitting_coefficient_α_eV_Å": 0}, "measured": ["The measured band gap is 11.59 eV, at an unstated temperature, taken here to be of the form with space group Fm-3m (quoted by Jana and Śmiga, arXiv:2611.38481, 2026).", "A measured gap includes the effects of vibrations and of spin–orbit coupling, which usually narrow it, and an optical one is lower again by the exciton's binding. Where the gap is indirect, a value that isn't said to be direct or indirect may be the lowest direct gap.", "Measured: band gap 11.6 eV (exciton series limit in absorption and reflection).", "Measured: band gap 11.61 eV (solid).", "Measured: optical gap 10.17 eV (n=1 exciton in vacuum-ultraviolet absorption)."], "ground_state": {"method": "r²SCAN+rVV10", "program": "dft", "energy_above_hull_meV_per_atom": 0, "magnetic_order": "none"}, "notes_on_the_results": {"notes": ["Without the coupling, the valence edge at Γ is a threefold level. With it, the edge there is fourfold, counting spins, and a twofold level lies 704 meV lower, which is the split-off energy.", "Without the coupling, the conduction edge isn't a threefold level that lies clear of the other bands, so it gets no split-off energy.", "The remaining notes are on the crystal's structure and ground state.", "Its volume ends 7% smaller than in the measured structure from which it began. The calculation leaves out thermal and zero-point expansion."]}, "run_times": {"this_property": ["r²SCAN single point, 2 runs (1 atom): 4 s (6×6×6 k-mesh) and 4 s (1,024 k-points) on 4 vCPUs (AMD EPYC).", "r²SCAN single point with band energies, 2 runs (1 atom, 6×6×6 k-mesh): 3 s (bands at 2 k-points) and 4 s (bands at 68 k-points) on 4 vCPUs (AMD EPYC).", "r²SCAN+SOC single point with band energies (1 atom, 6×6×6 k-mesh, with a search for the band edges over many further k-points): 5 s on 4 vCPUs (AMD EPYC).", "Together these used 80 vCPU-seconds."]}}